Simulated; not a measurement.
{"formula": "ScPd6Ge", "space_group": "Amm2", "property": "relaxed structure and formation energy", "method": {"name": "r²SCAN", "program": "dft", "known_error": "On alloys and other crystals with few anions or none in our tests, it missed measured formation enthalpies by 0.05 eV per atom and volumes by 1.5% on average. Its competing phases and elements may have used any of our builds. Put on one zero, their energies agreed within 0.13 meV per atom in nine of ten, but about one magnetic run in fifty ended in another state."}, "notes": ["A learned potential took the relaxation's first steps, and DFT finished it. No distortion of lower symmetry was looked for, except any that an order of spins or orbitals brings, so the crystal may be unstable against one.", "The hull is built from a list of measured and predicted phases of these elements, in the same method. Most of those were relaxed by a learned potential and then loosely by DFT, which in a few left the potential's cell as it was.", "In our tests the cohesive energies of 22 transition metals missed by 0.4 eV per atom on average, and a compound carries its elements' errors in proportion.", "The states at the Fermi level are averaged over about 0.1 eV.", "A label such as Pd1 counts that element's sites, in the structure's order.", "The formation energy is relative to hcp Sc (ferromagnetic in r²SCAN, unlike the real metal; the moments lower that metal by about 40 meV per Sc atom), fcc Pd (ferromagnetic in r²SCAN, unlike the real metal; the moments lower that metal by about 10 meV per Pd atom) and diamond Ge.", "Our list of phases has no other structure of this formula, so none was compared."], "structure": {"cell": {"a": 3.946, "b": 7.567, "c": 8.199}, "sites": [["Sc", "2a", 0, 0, 0], ["Pd", "2a", 0, 0, 0.4634], ["Pd", "2b", 0.5, 0, 0.2255], ["Pd", "4d", 0, 0.2228, 0.7286], ["Pd", "4e", 0.5, 0.2413, 0.9701], ["Ge", "2b", 0.5, 0, 0.6876]], "relaxed_in": "r²SCAN", "before_relaxation": {"source": "a calculated one from the Alexandria database", "space_group": "Amm2", "cell": {"a": 3.981, "b": 7.603, "c": 8.309}, "sites": [["Sc", "2a", 0, 0, 0], ["Pd", "2a", 0, 0, 0.462], ["Pd", "2b", 0.5, 0, 0.2244], ["Pd", "4d", 0, 0.2225, 0.7275], ["Pd", "4e", 0.5, 0.2405, 0.9686], ["Ge", "2b", 0.5, 0, 0.6855]]}}, "values": {"formation_energy_eV_per_atom": -0.579, "energy_above_hull_meV_per_atom": 86, "cohesive_energy_eV_per_atom": 4.64, "band_gap_eV": 0.0, "states_at_fermi_level_per_eV_per_atom": 0.4, "unenhanced_sommerfeld_coefficient_mJ_per_K2_per_mol_of_atoms": 0.93, "density_g_per_cm3": 10.26, "volume_Å3_per_atom": 15.3, "magnetic_order": "none", "dimensions_of_bonding": 3, "is_polar": true, "nearest_neighbours_Å": {"Pd–Ge": 2.62, "Sc–Pd": 2.7}, "neighbours": {"Sc": "10 Pd (6 at 2.70, 2 at 2.79 and 2 at 2.81 Å) and 2 Ge at 3.23 Å [cuboctahedron]", "Pd1": "2 Ge at 2.70 Å and 10 Pd at 2.75 to 2.85 Å [cuboctahedron]", "Pd2": "2 Sc at 2.70 Å and 10 Pd at 2.77 to 2.88 Å [cuboctahedron]", "Pd3": "2 Ge at 2.62 Å, 8 Pd at 2.75 to 2.91 Å and 2 Sc at 2.79 and 2.81 Å [cuboctahedron]", "Pd4": "2 Ge at 2.65 and 2.95 Å, 2 Sc at 2.70 Å and 8 Pd (3 at 2.78, 3 at 2.80 and 2 at 2.91 Å) [cuboctahedron]", "Ge": "10 Pd at 2.62 to 2.95 Å and 2 Sc at 3.23 Å [cuboctahedron]"}, "shortest_distances_of_other_pairs_Å": {"Sc–Sc": 3.95, "Ge–Ge": 3.95}, "lowest_mixture_of_other_formulas": [{"formula": "ScPd5Ge", "space_group": "P4/mmm", "share_of_atoms": 0.7, "formation_energy_eV_per_atom": -0.754, "structure_is_from": "Alexandria"}, {"formula": "Pd5Ge", "space_group": "C2/m", "share_of_atoms": 0.15, "formation_energy_eV_per_atom": -0.31, "structure_is_from": "the Materials Project"}, {"formula": "ScPd5", "space_group": "Cmmm", "share_of_atoms": 0.15, "formation_energy_eV_per_atom": -0.607, "structure_is_from": "OQMD"}], "energy_above_that_mixture_meV_per_atom": 86}, "notes_on_the_results": {"notes": ["No lower state came from starting with parallel or opposed spins."]}, "run_times": {"relaxation_and_ground_state": ["The learned potential PET-MAD, first guess at the structure, which DFT may not use (8 atoms): 11 s on 4 vCPUs (AMD EPYC).", "r²SCAN single point, 8 runs (8 atoms): from 10 s (250 k-points, light settings) to 30 s (792 k-points) on 4 vCPUs (AMD EPYC), summing to 2.1 min.", "r²SCAN single point, 4 runs (16 atoms, spin-polarised, light settings): from 16 s (144 k-points) to 23 s (160 k-points) on 16 vCPUs (AMD EPYC), summing to 73 s.", "r²SCAN relaxation (8 atoms, 300 k-points, 6 steps): 12 s on 16 vCPUs (AMD EPYC).", "r²SCAN single point with band energies (8 atoms, 360 k-points, bands at 283 k-points): 18 s on 16 vCPUs (AMD EPYC).", "Together these used 37 vCPU-minutes."]}}